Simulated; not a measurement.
{"formula": "AgPS3", "space_group": "P4_2/mnm", "property": "refractive index and optical absorption", "method": {"name": "r²SCAN+rVV10 by independent particles, moved to HSE06's gap, without excitons, local fields, phonons or spin–orbit coupling", "program": "dft", "known_error": "In our tests on 54 crystals with direct gaps over 1.2 eV, it missed the refractive index measured below the gap by 3% on average, while Abbe numbers were about a quarter too high, and absorption near the edge was often only half the measured."}, "notes": ["Local fields, which are strong in a molecule or a molecular ion, would lower the index most along its bonds, and can halve the birefringence.", "The onsets share the error of HSE06's gap. In our tests on 80 compounds of Cu or Ag, HSE06 missed the measured gap by 0.35 eV on average, and was usually too narrow.", "Coordinates of k are in the reciprocal axes of the conventional cell.", "The remaining notes are on the crystal's structure and ground state.", "r²SCAN+rVV10 puts Cu's and Ag's filled d levels too high, so such a compound's gap is typically 0.6 to 1.1 eV too narrow, and can close."], "caution": "The crystal's structure or ground state is in some doubt; see the notes after the results.", "structure": {"cell": {"a": 5.345, "c": 16.301}, "sites": [["Ag", "4d", 0, 0.5, 0.25], ["P", "4e", 0, 0, 0.0878], ["S", "4f", 0.2074, 0.2074, 0], ["S", "8j", 0.2678, 0.2678, 0.3526]], "relaxed_in": "r²SCAN+rVV10", "starting_structure": "a guess, made by putting other elements into another crystal's structure, and relaxing or resizing it with learned potentials"}, "values": {"refractive_index_at_long_wavelengths": 2.35, "electronic_permittivity": 5.52, "refractive_index_at_589_nm": 2.49, "refractive_index_at_589_nm_by_polarisation": {"across c": 2.4, "along c": 2.66}, "birefringence_at_long_wavelengths": 0.216, "birefringence_at_589_nm": 0.264, "abbe_number": null, "onset_of_direct_absorption_at_1_per_μm_eV": 3.02, "onset_above_band_gap_eV": 0.52, "onset_of_direct_absorption_at_10_per_μm_eV": 3.51, "direct_absorption_at_589_nm_per_μm": 0, "efficiency_of_an_ideal_solar_cell_0.5_μm_thick_by_direct_absorption_percent": 4.1}, "ground_state": {"method": "r²SCAN+rVV10", "program": "dft", "energy_above_hull_meV_per_atom": 21, "magnetic_order": "none"}, "notes_on_the_results": {"notes": ["Every transition is moved up by 0.81 eV, which makes the least direct gap 2.71 eV, as in HSE06. The band gap in HSE06 is 2.51 eV, and without phonons nothing is absorbed between the two.", "The transition across r²SCAN+rVV10's least direct gap, at a point near k = (0.38, 0.37, 0), is forbidden or nearly so: its Kane energy 2|p|²/m is under 0.01 eV. The first transition at that point whose mean Kane energy is 1 eV or more lies 1.54 eV higher.", "Direct absorption that is under 1 per μm, but can still matter in a thick piece, begins at the least direct gap of 2.71 eV.", "Some polarisation reaches 1 per μm at 2.99 eV, and at 3.10 eV all of them do, a spread of 0.11 eV. By axis, it is first reached at 2.99 eV across c and 3.10 eV along c.", "Up to 10 eV, the mean ε₂, smoothed, has peaks of 5.9 at 4.0 eV, 6.3 at 6.2 eV, 7.6 at 8.6 eV and 7.0 at 9.6 eV.", "The mean index rises by 0.1297 from 656 to 486 nm, for an Abbe number of 11.5, which doesn't count, since the crystal absorbs at or near those wavelengths.", "Sunlight (AM1.5G) offers 6.1 mA/cm² above the band gap of 2.51 eV, of which a film 500 nm thick on a mirror, with no reflection at its front, absorbs 2.1 by direct transitions. With only the radiative loss of a perfect absorber with that gap, a film's efficiency would be 4.1%.", "The remaining notes are on the crystal's structure and ground state.", "The crystal lies 21 meV per atom above another structure of this formula, a measured one (COD 2105351) in space group C2/m."]}, "run_times": {"this_property": ["HSE06 single point with band energies (20 atoms, 18 k-points, bands at 6 k-points): 26 s on 16 vCPUs (AMD EPYC).", "r²SCAN+rVV10 single point with independent-particle optics, 2 runs (20 atoms, 36 k-points): 34 s (1 k-point for the optics, 34 empty bands) and 4.9 min (87 empty bands) on 4 vCPUs (AMD EPYC).", "Together these used 29 vCPU-minutes."]}}